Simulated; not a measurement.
{"step": "CH3N(CH2)CH2* → CH2N(CH2)CH2* + H*", "face": "Pt(111)", "about": "Part of a network of reactions for the thermal atomic layer deposition of Pt on itself. The slab was cut from the crystal at rev-vdW-DF2's lattice (a = 3.954 Å), and is 6.8 Å thick, with its lowest 50% of atoms held. In rev-vdW-DF2's tests of this slab with Cl, CO and an adatom, a finer k-mesh than the energies' moved an energy of adsorption by up to 0.02 eV (1.5%), a wider cell (where the site was the same) by 0.03 eV (1.7%), and more held layers by 0.04 eV (2.7%), where the percentages are of those energies' mean size.", "method": "Plane-wave PAW DFT in our DFT code. rev-vdW-DF2 made the structures and vibrations, from starts that learned potentials proposed, and r²SCAN+rVV10, optB88-vdW and RPBE are single points on those structures. optB88-vdW is close kin to rev-vdW-DF2, so their agreement shows little, and RPBE has no dispersion, so it binds large fragments too weakly. A star marks what is adsorbed. Each fragment is alone in its cell on a clean face, where a film that grows is crowded and rough. Energies are electronic, with no zero-point energy unless they say so. The slab is Pt76, with its lowest 38 atoms held, in a cell of 1.29 nm² by 22.5 Å, with a dipole correction. Its k-mesh is 2×2 shifted for structures and 3×3 shifted for energies, which are extrapolated from a Gaussian smearing of 0.2 eV. Each energy had a search for lower electronic states. rev-vdW-DF2's also tested for a magnet, and the other methods have spin only where it found one. Wavenumbers are with the slab held still, so by the reduced mass the stretch of a bond to one of its atoms is too low, by up to about half where that atom is much the lighter. Reactants and products are each at their lowest found, and apart, from runs that aren't among those timed here. Atoms count as bonded within 1.22 times the sum of their covalent radii plus 0.1 Å, and hollows of different stacking aren't told apart.", "search": "The learned potential PET-MAD began 18 scans and 40 guesses with the bonds half made, and refined the lowest, which it also tried at 24 other places. Another learned potential climbed from 32 copies of the lowest tops. DFT tried 2 of the lowest paths, and a lower one may exist. Moves between sites and conformers are taken to be faster than the step. One calculator jumped between all these structures, which is the likely cause of any warning on its trajectory's energy.", "known_errors": ["Against 15 barriers of small molecules on Ru, Rh, Ir and NiAl, derived from measurements (three are those of functionals that match molecular beams, one of them RPBE), the mean absolute error was 0.41 eV (46% of the mean size) in rev-vdW-DF2, 0.50 (55%) in r²SCAN+rVV10, 0.35 (39%) in optB88-vdW and 0.16 (18%) in RPBE. On average rev-vdW-DF2 put the 7 from the gas 0.56 eV (77%) too low, the 5 splittings on the surface 0.29 eV (31%) too low and the 3 recombinations 0.28 eV (22%) too high. In rev-vdW-DF2, 29 differences between them of over 0.2 eV (0.87 on average) were 58% off, and 86% had the right sign. So rev-vdW-DF2 missed our pass mark (0.2 eV and 25%, with differences under 50% off and 85% right in sign). RPBE met it. Trends between faces are barely tested. No measured case had a halogen, a precursor or a large ligand, or was on Mo or a silicide.", "A random 162 steps were searched again on PET-MAD alone, about three times as hard and from another seed. In rev-vdW-DF2 its top was over 0.1 eV lower (about 14% of a typical barrier) in 24, and that much higher in 11. Only 10 of the lower ones were converged saddles that lead to the products, and those were at most 0.5 eV lower.", "As a test of the program alone, VASP made r²SCAN+rVV10 single points on the same structures for 1099 steps of smaller fragments without spin. Its barriers differed from our DFT code's by a mean 0.004 eV (0.6% of their mean size), and by at most 0.03."], "outcome": "The top is a saddle that was converged on DFT's forces, with a negative curvature along its mode. DFT relaxations from its two sides gave the structures before and after it. Those could stop at 0.05 eV/Å, so either may be a shelf and no true minimum.", "top_above_the_reactants_eV": {"rev-vdW-DF2": 0.68, "r²SCAN+rVV10": 0.69, "optB88-vdW": 0.73, "RPBE": 0.75, "range": "0.07 eV, 10% of their mean size (0.05 eV without RPBE)"}, "reaction_energy_eV": {"rev-vdW-DF2": -0.32, "r²SCAN+rVV10": -0.41, "optB88-vdW": -0.26, "RPBE": -0.2, "range": "0.21 eV, 71% of their mean size (0.15 eV without RPBE)", "signs": "agree"}, "rates": {"about": "By transition-state theory, at kT/h over the highest in free energy of the top and the two sides, with no tunnelling, diffusion or count of equivalent paths. Where two fragments meet, a constant is per site, and is to be multiplied by both coverages. The adsorbate's atoms vibrate harmonically on a rigid slab, with imaginary modes and those under 50 cm⁻¹ raised to that, which understates the entropy of what is loosely bound.", "°C": [200, 300, 400], "forward": {"rev-vdW-DF2_zero_point_change_to_the_top_eV": -0.16, "rev-vdW-DF2_prefactor_over_the_top_at_300_°C_per_s": "1.2e+13", "log10_rate_constant_per_s": {"rev-vdW-DF2": [7.5, 8.5, 9.3], "r²SCAN+rVV10": [7.3, 8.4, 9.2], "optB88-vdW": [7.0, 8.1, 8.9], "RPBE": [6.7, 7.9, 8.7], "range": [0.8, 0.6, 0.6], "range_without_RPBE": [0.5, 0.4, 0.4]}}, "backward": {"rev-vdW-DF2_zero_point_change_to_the_top_eV": 0.0, "rev-vdW-DF2_prefactor_over_the_top_at_300_°C_per_s": "1.6e+13", "log10_rate_constant_per_s": {"rev-vdW-DF2": [2.6, 4.5, 5.8], "r²SCAN+rVV10": [1.4, 3.5, 5.0], "optB88-vdW": [2.7, 4.5, 5.9], "RPBE": [3.1, 4.9, 6.2], "range": [1.7, 1.4, 1.2], "range_without_RPBE": [1.3, 1.0, 0.9]}}}, "in_rev-vdW-DF2": {"apart": {"CH3N(CH2)CH2*": "C to 1 Pt (×2); N to 1 Pt", "CH2N(CH2)CH2*": "C to 1 Pt (×3)", "H*": "H to 3 Pt"}, "along_the_path": {"before": {"eV_against_the_top_on_the_structures_mesh": -0.64, "parting_C8–H11_Å": 1.12, "bonded": "C to 1 Pt (×2)"}, "top": {"eV_against_the_top_on_the_structures_mesh": 0.0, "parting_C8–H11_Å": 1.52, "bonded": "C to 1 Pt (×3); H to 1 Pt"}, "after": {"eV_against_the_top_on_the_structures_mesh": -0.96, "parting_C8–H11_Å": 3.62, "bonded": "C to 1 Pt (×3); H to 3 Pt"}}, "at_the_top": {"bonds_to_the_slab_Å": {"C1–Pt(s)": [2.11], "C5–Pt(s)": [2.1], "C8–Pt(s)": [2.49], "H11–Pt(s)": [1.68]}, "own_bonds_Å": {"C1–N4": 1.43, "N4–C5": 1.43, "N4–C8": 1.39}, "bader_charge_e": 0.28, "bader_charges_e": {"C1": 0.29, "N4": -1.06, "C5": 0.29, "C8": 0.35}, "work_function_eV": {"clean": 5.95, "with_it": 4.95}, "d_band_centre_of_the_bonded_atoms_when_clean_eV": -2.18, "largest_move_of_a_slab_atom_Å": 0.17, "wavenumbers_cm-1": "954i 117 128 139 222 380 434 449 472 555 644 730 776 789 859 947 970 1080 1098 1108 1120 1297 1336 1410 1415 1449 1700 2977 2983 3006 3054 3058 3107", "structure_Å": "C1 0.00 0.00 2.24; H2 -0.64 0.78 2.67; H3 -0.31 -1.00 2.55; N4 1.37 0.23 2.55; C5 2.29 -0.82 2.21; H6 3.29 -0.60 2.61; H7 1.91 -1.78 2.57; C8 1.82 1.54 2.49; H9 2.89 1.68 2.67; H10 1.20 2.25 3.06; H11 1.15 2.22 1.31; Pt(s) -0.21 0.08 0.13; Pt(s) 2.47 -1.01 0.13; Pt(s) 2.20 1.87 0.05"}}, "run_times": ["a search for a fragment's poses with the learned potential PET-MAD (87 atoms): 430 s on 16 vCPUs (AMD EPYC).", "a search for a step's saddles with the learned potential PET-MAD (87 atoms): 1,559 s on 16 vCPUs (Intel Xeon).", "rev-vdW-DF2 search for a saddle and its ends in our DFT code, with the learned potential PET-MAD choosing the steps (87 atoms): 1,345 s on 16 vCPUs (AMD EPYC).", "rev-vdW-DF2 relaxation of a slab in our DFT code (76 atoms): 85 s on 16 vCPUs (Intel Xeon).", "rev-vdW-DF2 single point on a slab in our DFT code, with a search for lower electronic states, 3 runs (76 to 87 atoms): 46 to 719 s each on 16 vCPUs (AMD EPYC, Intel Xeon).", "r²SCAN+rVV10 single point on a slab in our DFT code, with a search for lower electronic states, 2 runs (76 to 87 atoms): 208 to 411 s each on 16 vCPUs (AMD EPYC, Intel Xeon).", "optB88-vdW single point on a slab in our DFT code, with a search for lower electronic states, 2 runs (76 to 87 atoms): 71 to 92 s each on 16 vCPUs (AMD EPYC).", "RPBE single point on a slab in our DFT code, with a search for lower electronic states, 2 runs (76 to 87 atoms): 78 to 217 s each on 16 vCPUs (AMD EPYC, Intel Xeon).", "searches for saddles and their ends with a learned potential, and not DFT (87 atoms): 31 s on one shared H100.", "rev-vdW-DF2 force constants of an adsorbate by finite differences in our DFT code, 2 runs (87 atoms): 653 to 718 s each on 16 vCPUs (AMD EPYC)."]}